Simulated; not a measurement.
{"formula": "Pt5P2", "space_group": "C2/c", "property": "orbital make-up of the electronic states", "method": {"name": "r²SCAN, with Löwdin's projections of the states", "program": "our DFT code", "known_error": "In our tests on 61 crystals, our DFT code and VASP agreed within 0.05 eV on a centre and 1 point on a share nine times in ten, but another choice of orbitals often changes a share by 10 to 60% of itself, and typically moves a centre by 0.1 eV, or by 0.3 for an early metal's d and 0.7 for a metal's p."}, "notes": ["Our DFT code projects the states on free atoms' orbitals, made orthogonal by Löwdin's method, and our own script averages over energy, so counts and shares are approximate.", "A shell's centre is the mean energy of the middle 80% of its filled states, over all its element's atoms, and its marks are the means around their 10% and 90% points. Its count includes its share of the bonds, so a formally empty shell has one too.", "Energies are from the Fermi level, and states are counted down to −12 eV, or −17 for P 3p. A shell may have gaps between its marks, so its centre is a mean and needn't be a level. Weight in a distant band can pull a mark far out, and the centre too.", "Densities of states are of both spins, and are converged to about 5%, except beside narrow peaks and in dips. Those at the Fermi level are averaged over about 0.1 eV, so beside a steep edge they take in its tail.", "The rest of the states lies in shells that aren't named, such as most elements' outer s, or in no orbital, as between the atoms. Most metals' empty p shells aren't projected on, so their neighbours' counts and shares take in part of that weight.", "These states are calculated without spin–orbit coupling, which would split Pt 5d."], "values": {"filled_shells": {"Pt 5d": {"electrons_per_atom": 8.8, "centre_eV": -3.89, "lower_mark_eV": -6.6, "upper_mark_eV": -1.5}, "P 3p": {"electrons_per_atom": 3.4, "centre_eV": -5.93, "lower_mark_eV": -8.2, "upper_mark_eV": -1.5}}, "states_at_the_fermi_level_per_eV_per_atom": 0.4, "mean_states_per_eV_per_atom_in_ranges_from_the_fermi_level": {"−1.5 to 0 eV": 0.51, "−0.3 to 0 eV": 0.4, "0 to 0.3 eV": 0.39, "0 to 1.5 eV": 0.42}, "shares_at_the_fermi_level_percent": {"Pt 5d": 60, "P 3p": 21, "the rest": 19}, "states_at_the_fermi_level_per_eV_per_atom_of_its_element": {"Pt 5d": 0.33, "P 3p": 0.28}}, "structure": {"cell": {"a": 10.874, "b": 5.41, "c": 7.466, "beta": 99.65}, "sites": [["Pt", "4e", 0, 0.1109, 0.25], ["Pt", "8f", 0.1189, 0.2744, 0.9687], ["Pt", "8f", 0.1443, 0.2254, 0.5961], ["P", "8f", 0.1585, 0.4058, 0.2767]], "relaxed_in": "r²SCAN", "starting_structure": "a calculated one from the Materials Project"}, "ground_state": {"method": "r²SCAN", "program": "our DFT code", "energy_above_hull_meV_per_atom": 0, "magnetic_order": "none"}, "notes_on_the_results": {"notes": ["Within 1.5 eV of the Fermi level the density of states, per eV and atom and averaged over about 0.1 eV, is highest (0.72) at the lower end of that range. Within 1.5 eV of the Fermi level it is lowest (0.35) at −0.45 eV."]}, "run_times": {"this_property": ["Our DFT code, r²SCAN single point with density of states (14 atoms, 320 k-points, 1,764-point k-mesh for the density of states): 56 s on 16 vCPUs (AMD EPYC)."]}}